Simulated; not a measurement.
{"step": "SiH3CH3* → CH3* + SiH3*", "covered_by": "Br*, 12 in the cell, or 7.9 a nm²", "face": "TaSi₂(10-12)", "about": "Part of a network of reactions for the thermal atomic layer deposition of TaSi2 on itself. The slab was cut from the crystal at rev-vdW-DF2's lattice (a = 4.800, c = 6.586 Å), and is 7.6 Å thick, with its lowest 52% of atoms held and Si outermost. In rev-vdW-DF2 it had the lowest surface energy of 24 endings of 6 low-index faces that aren't polar, each in its smallest cell, at chemical potentials midway between those of the film's equilibria with its two neighbouring solids. In rev-vdW-DF2's tests of this slab with Cl, CO and an adatom, a finer k-mesh than the energies' moved an energy of adsorption by up to 0.009 eV (0.6%), a wider cell (where the site was the same) by 0.01 eV (0.7%), and more held layers by 0.06 eV (3.8%), where the percentages are of those energies' mean size.", "method": "Plane-wave PAW DFT in our DFT code. rev-vdW-DF2 made the structures and vibrations, from starts that learned potentials proposed, and r²SCAN+rVV10, optB88-vdW and RPBE are single points on those structures. optB88-vdW is close kin to rev-vdW-DF2, so their agreement shows little. RPBE has no dispersion, so it binds large fragments too weakly, to the slab and to each other. A star marks what is adsorbed. Energies are electronic, with no zero-point energy unless they say so. PET-MAD ran with D3 dispersion. The slab is Ta27Si60, with its lowest 45 atoms held, in a cell of 1.53 nm² by 27.5 Å, with a dipole correction. Its k-mesh is 2×2 shifted for structures and 3×3 shifted for energies, which are extrapolated from a Gaussian smearing of 0.2 eV. Each energy had a search for lower electronic states. rev-vdW-DF2's also tested for a magnet, and the other methods have spin only where it found one. In a bond or a structure the slab's atoms are marked (s) and the layer's (l), and z is from the slab's highest atom under the layer alone. Atoms count as bonded within 1.22 times the sum of their covalent radii plus 0.1 Å, and hollows of different stacking aren't told apart. Wavenumbers are with the slab held still, so by the reduced mass the stretch of a bond to one of its atoms is too low, by up to about half where that atom is much the lighter. The layer is held still too, so the stretch of a heavy atom's bond to one of its light atoms can be several times too low. The layer's copies are spectators, and whatever the equation names is added to them. Every structure has that same count, which stay whole on the slab but are arranged anew, and its energy is taken against the layer alone, as its own search arranged it, which needn't be the lowest way. What is added can squeeze the spectators into the rest of a small cell, which can cost more than on a wide face at this coverage. Only a metal atom that is added, bare or in a complex, may bond to spectators, and not if one of its ligands is their like. Any other bond to one counts as another species, and so as another step. Whether such a layer would form, or last at a process's temperature, isn't tested here. Each reactant and product is at its lowest found, in a cell of its own with the whole layer. But SiH3CH3* was sought by landing the free molecule, so a lower form may lie behind a barrier. A path may pass through such a form, and the values still count from the given one.", "the_layer_alone_in_rev-vdW-DF2": {"copies_by_their_bonds": {"Br to 1 Si and 1 Ta": 6, "Br to 1 Si": 5, "Br to 1 Ta": 1}, "it_rebuilds_the_face": "It moves atoms of the slab by up to about 1.4 Å."}, "search": "The learned potential PET-MAD began 18 scans and 40 guesses with the bonds half made, tried tops in 112 further arrangements of the spectators, and refined the lowest. DFT tried 2 of its lowest paths, and a lower one may exist. Moves between sites, of the spectators too, are taken to be faster than the step.", "known_errors": ["Against 15 barriers of small molecules on Ru, Rh, Ir and NiAl, derived from measurements (three are those of functionals that match molecular beams, one of them RPBE), the mean absolute error was 0.41 eV (46% of the mean size) in rev-vdW-DF2, 0.50 (55%) in r²SCAN+rVV10, 0.35 (39%) in optB88-vdW and 0.16 (18%) in RPBE. On average rev-vdW-DF2 put the 7 from the gas 0.56 eV (77%) too low, the 5 splittings on the surface 0.29 eV (31%) too low and the 3 recombinations 0.28 eV (22%) too high. In rev-vdW-DF2, 29 differences between them of over 0.2 eV (0.87 on average) were 58% off, and 86% had the right sign. So rev-vdW-DF2 missed our pass mark (0.2 eV and 25%, with differences under 50% off and 85% right in sign). RPBE met it. Trends between faces are barely tested. No measured case had a halogen, a precursor or a large ligand, or was on Mo or a silicide.", "That check is of clean faces. Among spectators only two values were checked, water's binding among O on Ru and CO's barrier to burning among O on Rh (with 0.44 of a layer, against the measured 0.5), and the mean absolute error was 0.18 eV (20% of the mean size) in rev-vdW-DF2, 0.33 (37%) in r²SCAN+rVV10, 0.18 (21%) in optB88-vdW and 0.27 (30%) in RPBE. These are too few for a pass.", "A lower arrangement may exist. A fragment that is no step's reactant has seldom had such a start.", "Of 161 random states and tops on covered faces, a search twice as long from another seed found one lower by over 0.1 eV for 29 (18%), by 1.12 eV at most, and only a higher one for 25. It found one for 1 of the 2 that had none.", "In 14 random cases with no spin in the narrower cells, VASP's r²SCAN+rVV10 gave the saddles' heights over their two ends within 0.008 eV of this program's on average (1.0% of their mean size), and 0.04 eV at worst."], "outcome": "The top is a saddle that was converged on DFT's forces, with a negative curvature along its mode. DFT relaxations from its two sides gave the structures before and after it. Those could stop at 0.05 eV/Å, so either may be a shelf and no true minimum.", "top_above_the_reactants_eV": {"covered": {"rev-vdW-DF2": 3.9, "r²SCAN+rVV10": 4.22, "optB88-vdW": 4.09, "RPBE": 4.92, "range": "1.02 eV, 24% of their mean size (0.32 eV without RPBE)"}}, "top_above_the_free_molecule_eV": {"covered": {"rev-vdW-DF2": 3.64, "r²SCAN+rVV10": 3.95, "optB88-vdW": 3.73, "RPBE": 5.05, "range": "1.41 eV, 34% of their mean size (0.31 eV without RPBE)", "signs": "agree"}}, "top_above_the_products_eV": {"covered": {"rev-vdW-DF2": 2.22, "r²SCAN+rVV10": 2.44, "optB88-vdW": 2.31, "RPBE": 2.28, "range": "0.22 eV, 10% of their mean size (0.22 eV without RPBE)"}}, "reaction_energy_eV": {"covered": {"r²SCAN+rVV10": 1.78, "optB88-vdW": 1.78, "RPBE": 2.63, "signs": "agree"}}, "rates": {"about": "By transition-state theory, at kT/h over the highest in free energy of the top and the two sides, with no tunnelling, diffusion or count of equivalent paths. Where two fragments meet, a constant is per site, and is to be multiplied by both coverages. The adsorbate's atoms vibrate harmonically on a rigid slab, with imaginary modes and those under 50 cm⁻¹ raised to that, which understates the entropy of what is loosely bound. They leave out the layer's own vibrations and the entropy of its arrangements.", "°C": [200, 300, 400], "forward": {"rev-vdW-DF2_zero_point_change_to_the_top_eV": -0.04, "rev-vdW-DF2_prefactor_over_the_top_at_300_°C_per_s": "4.3e+10", "log10_rate_constant_per_s": {"rev-vdW-DF2": [-30.6, -23.4, -18.3], "r²SCAN+rVV10": [-33.9, -26.1, -20.7], "optB88-vdW": [-32.6, -25.0, -19.7], "RPBE": [-41.3, -32.3, -25.9], "range": [10.7, 8.9, 7.6], "range_without_RPBE": [3.3, 2.7, 2.4]}}, "backward": {"rev-vdW-DF2_zero_point_change_to_the_top_eV": -0.07, "rev-vdW-DF2_prefactor_over_the_top_at_300_°C_per_s": "2.5e+13", "log10_rate_constant_per_s": {"rev-vdW-DF2": [-9.6, -5.5, -2.6], "r²SCAN+rVV10": [-11.9, -7.4, -4.3], "optB88-vdW": [-10.6, -6.3, -3.3], "RPBE": [-10.3, -6.1, -3.1], "range": [2.3, 1.9, 1.7], "range_without_RPBE": [2.3, 1.9, 1.7]}}, "from_the_gas": {"about": "Of an ideal gas that is trapped at every collision, and then either leaves or takes this step, on 15 sites a nm². It assumes a free way to where the path begins, which may be a ready hole in the layer, so the real chance may be orders of magnitude lower.", "collisions_per_site_and_s_at_10_Pa": [12000.0, 11000.0, 10000.0], "log10_chance_per_collision_if_the_way_in_is_free": {"rev-vdW-DF2": [-42.9, -36.0, -31.1], "r²SCAN+rVV10": [-46.2, -38.7, -33.4], "optB88-vdW": [-43.9, -36.8, -31.8], "RPBE": [-57.9, -48.4, -41.6], "range": [15.0, 12.4, 10.5], "range_without_RPBE": [3.3, 2.7, 2.3]}}}, "in_rev-vdW-DF2": {"apart": {"SiH3CH3*": "it lies clear of the slab", "CH3*": "C to 1 Si", "SiH3*": "Si to 1 Si"}, "along_the_path": {"before": {"eV_against_the_top_on_the_structures_mesh": -2.88, "parting_C1–Si5_Å": 1.87, "bonded": "no bond to the slab"}, "top": {"eV_against_the_top_on_the_structures_mesh": 0.0, "parting_C1–Si5_Å": 2.51, "bonded": "Si to 1 Si"}, "after": {"eV_against_the_top_on_the_structures_mesh": -1.25, "parting_C1–Si5_Å": 3.38, "bonded": "C to 1 Si; Si to 1 Si"}}, "at_the_top": {"bonds_to_the_slab_Å": {"Si5–Si(s)": [2.59]}, "own_bonds_Å": {"C1–H2": 1.09, "C1–H3": 1.08, "C1–H4": 1.09, "Si5–H6": 1.49, "Si5–H7": 1.49, "Si5–H8": 1.5}, "bader_charge_e": 0.08, "bader_charges_e": {"C1": -0.3, "H2": 0.05, "H3": 0.07, "H4": 0.06, "Si5": 2.06, "H6": -0.63, "H7": -0.61, "H8": -0.62}, "work_function_eV": {"the_layer_alone": 5.26, "with_it": 5.1}, "wavenumbers_cm-1": "526i 97 115 180 224 242 251 359 448 489 651 794 810 815 886 934 1249 1361 2103 2127 2163 2995 3157 3236", "to_the_nearest_spectators_Å": ["H7–Br(l) 2.90", "C1–Br(l) 2.99", "H2–Br(l) 3.09"]}}, "notes": ["The clean face's top is no saddle.", "In RPBE the reactant lies above the free molecule at this structure, so barriers and rates from that state mean little there."], "doubts": ["Some of these results are doubtful; see the notes after them."], "notes_on_the_results": {"doubts": ["SiH3CH3*, with the layer, moves an atom of the slab by about 1.36 Å, so it doesn't simply lie on the face as that was cut.", "In rev-vdW-DF2 1 of 5 starts of SiH3CH3* didn't stay as they were.", "CH3*, with the layer, moves an atom of the slab by about 1.17 Å, so it doesn't simply lie on the face as that was cut.", "In rev-vdW-DF2 3 of 4 starts of CH3* didn't stay as they were. The lowest of those moved an atom of the surface by 2.0 Å, 0.78 eV below the given state, which may be short-lived.", "SiH3*, with the layer, moves an atom of the slab by about 1.19 Å, so it doesn't simply lie on the face as that was cut.", "In rev-vdW-DF2 3 of 4 starts of SiH3* didn't stay as they were. The lowest of those moved an atom of the surface by 2.0 Å, 0.61 eV below the given state, which may be short-lived.", "The top, with the layer, moves an atom of the slab by about 1.18 Å, so it doesn't simply lie on the face as that was cut."]}, "run_times": ["a search for a fragment's layers with the learned potential PET-MAD (109 atoms): 3,110 s on 16 vCPUs (AMD EPYC).", "anneals by molecular dynamics, and relaxations with a learned potential, and not DFT (99 atoms): 97 s on one shared H100.", "relaxations with a learned potential, and not DFT (99 atoms): 2 s on one shared H100.", "rev-vdW-DF2 relaxation of a slab in our DFT code, 5 runs (99 atoms): 123 to 161 s each on 16 vCPUs (AMD EPYC, Intel Xeon).", "rev-vdW-DF2 single point on a slab in our DFT code, with a search for lower electronic states, 4 runs (99 to 107 atoms): 35 to 465 s each on 16 vCPUs (AMD EPYC).", "a search for a fragment's poses with the learned potential PET-MAD (95 atoms): 370 s on 16 vCPUs (AMD EPYC).", "a search for a step's saddles with the learned potential PET-MAD, 2 runs (95 to 107 atoms): 1,265 to 2,686 s each on 16 vCPUs (AMD EPYC, Intel Xeon).", "a search for a fragment's poses among spectators with the learned potential PET-MAD (107 atoms): 1,135 s on 16 vCPUs (AMD EPYC).", "rev-vdW-DF2 search for a saddle and its ends in our DFT code, with the learned potential PET-MAD choosing the steps (107 atoms): 1,946 s on 16 vCPUs (Intel Xeon).", "r²SCAN+rVV10 single point on a slab in our DFT code, with a search for lower electronic states, 2 runs (99 to 107 atoms): 493 to 790 s each on 16 vCPUs (Intel Xeon).", "optB88-vdW single point on a slab in our DFT code, with a search for lower electronic states, 2 runs (99 to 107 atoms): 141 to 145 s each on 16 vCPUs (Intel Xeon).", "RPBE single point on a slab in our DFT code, with a search for lower electronic states, 2 runs (99 to 107 atoms): 66 to 151 s each on 16 vCPUs (AMD EPYC, Intel Xeon).", "rev-vdW-DF2 force constants of an adsorbate by finite differences in our DFT code, 2 runs (107 atoms): 872 to 1,503 s each on 16 vCPUs (Intel Xeon)."]}